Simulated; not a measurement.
{"formula": "HfZrTa4", "space_group": "F-43m", "property": "optical response and colour of a metal", "method": {"name": "r²SCAN", "program": "dft", "known_error": "In our tests on 21 metals, its reflectance near 633 nm missed the measured one by 4 percentage points in the median, but by 19 to 28 in copper, TiN and AuAl₂, and in an earlier test by 38 in VN."}, "notes": ["The spectrum is that of independent particles, without local fields or spin–orbit coupling. The free electrons' damping isn't calculated, but taken as 0.1 eV. The transitions between bands are smeared by 0.1 eV, and their lifetimes, which would smooth peaks and dips, are left out.", "A reflectance is a flat surface's at normal incidence, and the colour is that of its mirror reflection in daylight. They and ε are means over polarisations. The film is free-standing and has that mean ε, and the sunlight is AM1.5G. The sphere is far smaller than the wavelength, and a value for a range is a mean over photon energy. The dip is the lowest clear local minimum from 390 to 750 nm, and its place is only rough.", "These are the figures of the magnetic order that is given, and can change much with that order. The plasma energy and colour can be far off if the moments are false.", "The lowest plasmon is taken as the first energy at which ε₁ rises through zero with an ε₂ under 2, or under 5 if that zero is sharp. The strongest peak of energy loss can lie far higher. Over 8 eV ε₁ often grazes zero, so the plasmon can be many eV wide, and another zero could have counted. Its energy hasn't been tested against measurement."], "caution": "The crystal's structure or ground state is in some doubt; see the notes after the results.", "structure": {"cell": {"a": 7.838}, "sites": [["Hf", "4a", 0, 0, 0], ["Zr", "4c", 0.25, 0.25, 0.25], ["Ta", "16e", 0.625, 0.625, 0.625]], "relaxed_in": "r²SCAN", "starting_structure": "a calculated one from the Alexandria database"}, "values": {"unscreened_plasma_energy_of_free_electrons_eV": 4.15, "lowest_plasmon_eV": 19.57, "interband_onset_eV": null, "reflectance_percent": {"450 nm": 61, "550 nm": 55, "633 nm": 53, "650 nm": 53}, "permittivity_at_633_nm": {"ε1": 6.9, "ε2": 24}, "dip_in_reflectance": {"wavelength_nm": 670, "reflectance_percent": 52}, "interband_ε2": {"0.5 eV": 77, "0.75 eV": 25, "1 eV": 29, "1.25 eV": 30, "1.5 eV": 26, "2 eV": 24, "3 eV": 24, "5 eV": 11}, "colour_CIELAB": {"L*": 79, "a*": -1, "b*": -5, "C*": 5}, "sunlight_absorbed_by_an_opaque_piece_percent": 39, "daylight_through_a_10_nm_film_percent": 16, "absorption_of_a_small_sphere_in_water_um2_per_um3": {"400 to 700 nm": 9.4, "700 to 1350 nm": 5.2}, "mean_interband_ε2_from_800_to_2500_nm": 31}, "ground_state": {"method": "r²SCAN", "program": "dft", "energy_above_hull_meV_per_atom": 108, "magnetic_order": "ferromagnetic"}, "notes_on_the_results": {"notes": ["The mean ε₁ first rises through zero at 1.56 eV, but with an ε₂ of 24 that is too damped to count as a plasmon. The lowest zero that is sharp, or has little loss, is the plasmon at 19.57 eV.", "Up to 8 eV, the mean ε₂ of the transitions between bands has local peaks of 30 at 2.4 eV and 11 at 5.0 eV. It is already over 1 at 0.3 eV, the lowest energy that is looked at, so no onset is given. A clear window, in which it stays under 1 just above the plasmon, is looked for only where the plasmon lies under 5 eV.", "Between 0.5 and 5 eV, a small sphere of it in water absorbs with its most prominent peak at 3.88 eV, where its cross-section for each volume is 52 μm² per μm³ and ε is −3.7 + 8.0i. The sphere's plasmon needs ε₁ near −3.5 and a small ε₂.", "The remaining notes are on the crystal's structure and ground state.", "Another structure of this formula, one from our own calculations in space group P-3m1, lies 34 meV per atom below the crystal.", "DFT often gives a metal weak moments that the real one lacks, so this one's may not be real."]}, "run_times": {"this_property": ["r²SCAN single point with independent-particle optics (6 atoms, 9×9×9 k-mesh, 113 bands, k·p interpolation between the k-points, spin-polarised): 68 s on 4 vCPUs (AMD EPYC)."]}}